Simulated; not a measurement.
{"material": "amorphous SiO₂/largely crystalline HfO₂ with an oxide layer of 50% Ge and 50% Pm", "family": "dipole layers between amorphous silica and largely crystalline hafnia", "design": {"dopant": "Pm", "codopant": "Ge", "share": 50}, "added_cations_1e14_per_cm2": {"Ge": 3.63, "Pm": 3.63}, "method": "Learned potentials made this structure. NEP89 quenched the two films, and PET-MAD relaxed them, and then, with every mass set to 25 u, melted the middle of the stack at 5000 K, held it at 3200 K for 4.5 ps, cooled it to 1400 K in 9 ps and then to 100 K, and relaxed it. r²SCAN in our DFT code at 500 eV (PAW, Γ point, dipole correction) then relaxed it for up to 12 steps, towards 0.12 eV/Å. Atoms tagged 0 stayed where the potentials put them, and those tagged 2 moved as one body. The undoped stacks' and crystalline oxides' values were calculated beforehand in our DFT code, with the same PAW files. A threshold shift is the vacuum step of a blank, which is the same stack with a layer of HfO₂, less this stack's. The learned potential is poor for open 4f shells, so it melted La in place of Pm, and only the DFT relaxation tells the two apart. There Pm is trivalent, with its 4f electrons held in the core, so their levels are left out of the gap.", "check_against_measurements": "This method missed its check: for six elements, differences between mean shifts were 0.32 V off, where 0.25 was allowed and predicting no change gives 0.44. That supports a large change's direction, and not its size. The other quantities are unchecked. No measured shift was compared for Ge. No measured shift was compared for Pm.", "limits": "There is no silicon channel, gate metal or fixed charge, and the layer was put at the interface by hand. The potentials have no explicit long-range electrostatics. PET-MAD's energies favour large dipoles more than r²SCAN's do, so it probably exaggerates differences between layers. The slab's free faces can set its gap. The melt's height is fixed by an assumed volume for each oxide, which the added thickness mostly repeats.", "note": "This is one small glass. Its step scatters from glass to glass by 0.6 to 1.2 V, depending on the layer, so only the mean of many is a prediction. A state's shares are as our DFT code divides it among the atoms, and another division would give other shares.", "caution": "Some of these results are doubtful; see the notes after them.", "zero_of_the_shifts": "The blank only adds HfO₂ to HfO₂, which should shift nothing, yet its vacuum step lies 0.26 ± 0.05 V from that of the stack with no layer, for an unknown cause. So the zero of these shifts is unsure by about that much, and those from the blank were mostly more negative than the measured ones. This layer's mean shift is negative from the blank and positive from the stack with no layer, so the calculation doesn't show which way it moves a threshold.", "threshold_shift_of_all_cells_V": {"mean": -0.233, "standard_error": 0.072, "cells": 126, "mean_from_the_stack_with_no_layer": 0.036}, "r2SCAN": {"vacuum_step_hafnia_less_silica_eV": -1.674, "slab_gap_eV": 4.336, "highest_filled_state_shares": {"O": 0.95, "Si": 0.0, "Hf": 0.03, "Ge": 0.01, "Pm": 0.02}, "lowest_empty_state_shares": {"O": 0.4, "Si": 0.0, "Hf": 0.6, "Ge": 0.0, "Pm": 0.0}, "threshold_shift_V": 0.398, "largest_force_left_eV_per_angstrom": 0.065, "dopants": {"Ge": {"effective_coordination_number": 3.97, "oxygen_bond_angstrom": 1.747, "share_of_its_oxygens_on_Si": 0.44, "share_of_its_oxygens_on_Hf": 0.44}, "Pm": {"effective_coordination_number": 5.34, "oxygen_bond_angstrom": 2.395, "share_of_its_oxygens_on_Si": 0.28, "share_of_its_oxygens_on_Hf": 0.72}}, "Si_O_Si_bridges": 41, "oxygens_on_one_Si": 14, "O_O_bonds": 0}, "structure_from_the_learned_potentials": {"cell_angstrom": [10.5, 10.5, 29.0], "elements": "O O O O O O Si O Si Si Si O O O O O Si Si Si O O O O O O Si Si Si O O O Si O O O O Si O O O O Si O O O O Si Si O O Si Si O O Si O O O O O Si Si Si Si O O O Si O O O Si O O Hf O O Hf Hf Hf O O O Hf O O O O Hf O O O Hf O O Hf O O O O Hf O Hf O O Hf O O O O O O Hf Hf Hf O Hf Hf O O O Hf Hf O Hf O O O Hf O Hf O O O O O O O O Hf Hf O O Hf O O O O Ge O O Ge Pm Pm Pm O Ge O O O O O O Pm Ge O", "tags": "0100011001001011101011011001110111101000011011110111000011000001101010102222111211211221221221212221112212222111221111111222111212112121212222111111111111111111111111", "positions_angstrom": [[2.609, 7.785, 8.063], [5.496, 4.93, 12.25], [5.663, 5.964, 8.28], [4.306, 8.141, 6.115], [8.296, 1.01, 5.952], [9.086, 6.531, 11.539], [9.52, 1.962, 10.978], [8.242, 5.737, 7.275], [5.286, 4.387, 8.214], [9.72, 3.22, 13.836], [10.488, 8.053, 6.229], [6.395, 3.799, 7.205], [3.469, 3.267, 11.386], [2.153, 3.563, 5.495], [5.292, 3.994, 9.776], [1.391, 9.741, 9.113], [1.822, 5.875, 10.822], [8.825, 5.439, 5.789], [1.292, 8.155, 8.867], [3.838, 4.085, 7.552], [4.246, 1.224, 9.697], [3.446, 5.793, 10.86], [0.274, 1.742, 5.785], [3.952, 5.663, 16.342], [8.351, 9.095, 11.216], [6.728, 1.001, 6.282], [0.624, 3.317, 6.029], [6.979, 0.472, 18.374], [7.729, 7.068, 9.515], [10.38, 0.641, 10.625], [6.477, 1.127, 7.91], [5.482, 0.383, 9.029], [1.193, 5.825, 12.331], [6.282, 10.207, 10.272], [7.233, 0.135, 12.999], [6.797, 8.0, 7.299], [0.718, 3.381, 9.132], [1.538, 8.068, 5.711], [9.853, 0.628, 7.98], [2.889, 5.972, 6.04], [6.051, 10.086, 5.858], [5.936, 6.319, 13.003], [1.47, 1.923, 9.107], [4.785, 4.361, 5.135], [2.88, 0.904, 12.215], [1.367, 4.622, 9.904], [3.889, 1.682, 11.247], [0.531, 0.58, 9.149], [9.567, 6.902, 5.491], [9.78, 3.112, 9.868], [7.453, 10.454, 11.353], [7.915, 7.529, 11.04], [9.976, 4.324, 5.459], [4.895, 9.647, 8.18], [7.15, 6.618, 8.092], [6.222, 2.207, 5.298], [4.592, 6.921, 13.696], [1.276, 7.278, 10.213], [7.487, 4.775, 5.026], [0.604, 3.731, 7.584], [3.409, 4.463, 6.018], [5.507, 8.925, 6.861], [6.265, 3.812, 5.584], [4.449, 4.517, 11.075], [6.529, 7.329, 11.873], [0.049, 7.833, 7.881], [9.97, 2.494, 12.427], [2.859, 7.511, 6.48], [0.569, 2.843, 14.709], [9.984, 9.557, 5.88], [8.022, 1.419, 10.938], [9.77, 0.587, 6.373], [8.869, 3.484, 21.96], [1.876, 8.735, 21.967], [7.119, 10.148, 22.445], [3.619, 1.089, 23.974], [0.148, 4.602, 20.099], [1.866, 8.678, 19.778], [2.005, 3.613, 19.905], [5.371, 2.236, 23.548], [6.991, 4.574, 20.373], [8.011, 3.881, 18.026], [3.625, 8.78, 23.925], [5.193, 8.699, 19.875], [3.562, 9.989, 20.212], [1.872, 6.013, 22.157], [7.122, 6.339, 23.969], [0.3, 7.467, 19.954], [7.121, 4.898, 22.444], [1.872, 3.485, 21.963], [9.842, 2.005, 17.137], [5.374, 3.482, 21.961], [3.62, 10.148, 22.449], [5.562, 2.41, 14.581], [8.871, 8.733, 21.963], [1.17, 8.572, 16.379], [0.122, 6.339, 23.972], [5.37, 0.761, 22.16], [7.121, 1.09, 23.97], [3.724, 0.427, 16.607], [7.221, 5.663, 18.644], [1.065, 2.028, 19.225], [8.87, 2.236, 23.545], [3.622, 3.53, 23.919], [3.687, 2.273, 19.371], [1.873, 7.484, 23.549], [1.872, 0.762, 22.159], [0.12, 1.09, 23.972], [3.623, 6.337, 23.97], [9.763, 7.483, 14.082], [8.671, 6.939, 19.03], [9.964, 7.62, 16.787], [0.121, 10.15, 22.448], [3.622, 4.898, 22.443], [9.027, 8.799, 19.863], [4.817, 10.378, 14.237], [2.605, 1.073, 18.157], [8.247, 7.288, 15.434], [7.39, 9.052, 15.634], [5.724, 9.909, 18.284], [5.347, 4.443, 18.209], [5.372, 7.485, 23.545], [1.871, 2.236, 23.547], [0.12, 8.781, 23.923], [3.829, 5.961, 18.386], [3.801, 4.697, 20.317], [1.904, 7.301, 17.893], [8.871, 0.76, 22.157], [0.275, 6.102, 18.399], [5.37, 8.733, 21.96], [5.434, 9.946, 16.121], [5.698, 7.004, 18.887], [5.372, 6.01, 22.155], [8.496, 10.338, 18.431], [7.119, 8.781, 23.92], [2.072, 4.92, 18.433], [7.121, 3.532, 23.921], [4.684, 8.182, 16.333], [0.118, 3.532, 23.918], [0.121, 4.9, 22.445], [8.872, 7.485, 23.548], [8.872, 6.012, 22.157], [0.106, 9.958, 20.362], [5.41, 3.287, 19.851], [5.396, 1.67, 11.888], [6.842, 1.048, 16.817], [3.5, 7.457, 19.839], [9.532, 4.805, 13.748], [5.816, 1.124, 13.462], [8.473, 2.578, 14.636], [6.726, 1.699, 19.426], [3.874, 7.032, 15.281], [2.56, 1.072, 14.485], [8.991, 0.448, 15.686], [9.17, 2.617, 19.484], [10.494, 4.745, 16.869], [10.096, 6.248, 12.916], [2.101, 2.422, 16.719], [2.294, 7.718, 15.023], [0.758, 10.267, 15.364], [7.114, 9.453, 20.386], [7.394, 6.019, 16.663], [1.603, 9.807, 18.062], [6.794, 3.794, 15.927], [0.509, 3.14, 16.506], [7.063, 6.111, 14.143]]}, "structure_after_r2SCAN": {"cell_angstrom": [10.5, 10.5, 29.0], "elements": "O O O O O O Si O Si Si Si O O O O O Si Si Si O O O O O O Si Si Si O O O Si O O O O Si O O O O Si O O O O Si Si O O Si Si O O Si O O O O O Si Si Si Si O O O Si O O O Si O O Hf O O Hf Hf Hf O O O Hf O O O O Hf O O O Hf O O Hf O O O O Hf O Hf O O Hf O O O O O O Hf Hf Hf O Hf Hf O O O Hf Hf O Hf O O O Hf O Hf O O O O O O O O Hf Hf O O Hf O O O O Ge O O Ge Pm Pm Pm O Ge O O O O O O Pm Ge O", "tags": "0100011001001011101011011001110111101000011011110111000011000001101010102222111211211221221221212221112212222111221111111222111212112121212222111111111111111111111111", "positions_angstrom": [[2.609, 7.785, 8.063], [5.596, 4.791, 12.176], [5.663, 5.964, 8.28], [4.306, 8.141, 6.115], [8.296, 1.01, 5.952], [9.11, 6.433, 11.634], [9.468, 1.939, 10.92], [8.242, 5.737, 7.275], [5.286, 4.387, 8.214], [9.744, 3.017, 13.849], [10.488, 8.053, 6.229], [6.395, 3.799, 7.205], [3.517, 3.166, 11.414], [2.153, 3.563, 5.495], [5.302, 3.924, 9.746], [1.368, 9.7, 9.157], [1.85, 5.801, 10.818], [8.825, 5.439, 5.789], [1.291, 8.119, 8.88], [3.838, 4.085, 7.552], [4.282, 1.159, 9.757], [3.474, 5.695, 10.859], [0.274, 1.742, 5.785], [4.022, 5.247, 16.236], [8.418, 8.998, 11.19], [6.728, 1.001, 6.282], [0.624, 3.317, 6.029], [7.14, -0.069, 18.302], [7.808, 6.992, 9.506], [10.365, 0.63, 10.619], [6.477, 1.127, 7.91], [5.51, 0.353, 9.041], [1.237, 5.727, 12.328], [6.321, 10.104, 10.243], [7.282, -0.04, 12.982], [6.797, 8.0, 7.299], [0.706, 3.341, 9.119], [1.538, 8.068, 5.711], [9.853, 0.628, 7.98], [2.889, 5.972, 6.04], [6.051, 10.086, 5.858], [6.026, 6.182, 12.917], [1.467, 1.889, 9.098], [4.785, 4.361, 5.135], [2.933, 0.784, 12.29], [1.371, 4.551, 9.917], [3.921, 1.583, 11.316], [0.526, 0.551, 9.15], [9.567, 6.902, 5.491], [9.738, 3.066, 9.792], [7.494, 10.34, 11.322], [7.972, 7.429, 11.04], [9.976, 4.324, 5.459], [4.895, 9.647, 8.18], [7.15, 6.618, 8.092], [6.222, 2.207, 5.298], [4.677, 6.688, 13.655], [1.303, 7.206, 10.206], [7.487, 4.775, 5.026], [0.604, 3.731, 7.584], [3.409, 4.463, 6.018], [5.507, 8.925, 6.861], [6.265, 3.812, 5.584], [4.477, 4.416, 11.062], [6.546, 7.242, 11.8], [0.049, 7.833, 7.881], [9.887, 2.532, 12.34], [2.859, 7.511, 6.48], [0.565, 2.364, 14.612], [9.984, 9.557, 5.88], [7.995, 1.333, 10.919], [9.77, 0.587, 6.373], [8.979, 2.8, 21.86], [1.986, 8.051, 21.867], [7.23, 9.464, 22.346], [3.73, 0.405, 23.875], [0.231, 3.938, 20.033], [1.965, 8.061, 19.653], [2.096, 3.022, 19.805], [5.481, 1.552, 23.448], [7.064, 3.978, 20.273], [8.147, 3.314, 17.986], [3.735, 8.096, 23.826], [5.311, 8.12, 19.755], [3.656, 9.367, 20.104], [1.983, 5.329, 22.058], [7.232, 5.655, 23.87], [0.416, 6.839, 19.881], [7.231, 4.214, 22.344], [1.982, 2.801, 21.863], [9.864, 1.409, 17.029], [5.484, 2.798, 21.862], [3.731, 9.464, 22.349], [5.522, 1.918, 14.74], [8.981, 8.049, 21.864], [1.115, 8.055, 16.284], [0.233, 5.655, 23.872], [5.48, 0.077, 22.06], [7.232, 0.406, 23.87], [3.799, -0.099, 16.514], [7.318, 5.094, 18.559], [1.127, 1.471, 19.071], [8.98, 1.552, 23.446], [3.733, 2.847, 23.82], [3.781, 1.672, 19.245], [1.984, 6.8, 23.45], [1.982, 0.079, 22.059], [0.231, 0.407, 23.873], [3.733, 5.653, 23.871], [9.932, 7.257, 14.228], [8.753, 6.331, 19.001], [10.002, 6.999, 16.843], [0.232, 9.466, 22.348], [3.732, 4.214, 22.344], [9.137, 8.194, 19.767], [4.851, 9.93, 14.138], [2.662, 0.488, 18.062], [8.303, 6.848, 15.455], [7.561, 8.679, 15.614], [5.857, 9.406, 18.199], [5.448, 3.839, 18.088], [5.482, 6.801, 23.446], [1.982, 1.552, 23.448], [0.231, 8.097, 23.824], [3.925, 5.392, 18.273], [3.912, 4.059, 20.228], [1.967, 6.753, 17.766], [8.981, 0.076, 22.058], [0.37, 5.536, 18.294], [5.48, 8.049, 21.861], [5.554, 9.53, 16.026], [5.802, 6.43, 18.776], [5.482, 5.326, 22.056], [8.625, 9.767, 18.393], [7.229, 8.098, 23.82], [2.181, 4.363, 18.366], [7.232, 2.848, 23.822], [4.899, 7.74, 16.284], [0.229, 2.848, 23.819], [0.231, 4.216, 22.345], [8.982, 6.801, 23.449], [8.982, 5.328, 22.058], [0.232, 9.323, 20.268], [5.511, 2.684, 19.758], [5.427, 1.538, 11.963], [7.0, 0.588, 16.769], [3.606, 6.852, 19.713], [9.686, 4.629, 13.897], [5.77, 0.795, 13.468], [8.495, 2.328, 14.618], [6.909, 1.141, 19.382], [3.983, 6.668, 15.245], [2.579, 0.501, 14.511], [9.014, 0.084, 15.426], [9.296, 2.053, 19.384], [10.597, 4.142, 16.826], [10.156, 6.073, 12.976], [2.145, 1.808, 16.567], [2.425, 7.401, 15.002], [0.702, 9.793, 15.303], [7.217, 8.817, 20.298], [7.446, 5.42, 16.551], [1.67, 9.232, 17.947], [6.857, 3.168, 16.063], [0.546, 2.536, 16.422], [7.217, 6.013, 13.982]]}, "notes_on_the_results": {"known_limit": "Where our DFT code holds a lanthanide's 4f shell in the core, it uses pslibrary's PAW files with an added f projector. That projector was set by agreement with VASP, so a repeat in VASP isn't wholly independent. "}, "run_times": ["melt and quench of 2 cells with the learned potential PET-MAD, 64 runs (166 atoms): 2,229 to 7,440 s each on 4 vCPUs (AMD EPYC, Intel Xeon).", "r²SCAN relaxation in our DFT code, 127 runs (166 atoms): 146 to 2,264 s each on 16 vCPUs (AMD EPYC, Intel Xeon).", "HSE06 single point in our DFT code, 4 runs (166 atoms): 524 to 1,050 s each on 16 vCPUs (AMD EPYC, Intel Xeon)."]}